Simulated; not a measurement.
{"formula": "Ni3N", "space_group": "P6_322", "property": "dilute substitutional solute", "of": {"solute": "Al"}, "method": {"name": "r²SCAN supercell, relaxed in a fixed cell and corrected for its strain", "program": "dft", "known_error": "In pure non-magnetic metals, plain r²SCAN missed 22 measured heats of solution by 0.13 eV on average and up to 0.5, 32 changes of volume by 0.6 Å³ and up to 3.8, with transition metals' the worst, and 18 bindings with a vacancy by 0.07 eV and up to 0.2, and all three heats at saturation were 0.3 to 0.7 eV too high; no compound was checked."}, "notes": ["One atom of Al took the place of one of Ni or N in a supercell of 96 atoms that repeats every 10.1 Å, and the atoms were relaxed in the fixed cell. Each of two unlike sites was calculated."], "caution": "Some of these results are doubtful; see the notes after them.", "values": {"replaces": "Ni", "heat_of_solution_from_its_element_eV": -0.88, "chemical_potential_of_the_replaced_atom_for_that_heat_from_its_element_eV": 0.0, "heat_of_solution_at_saturation_eV": 2.38, "change_of_volume_Å3_per_solute_atom": 2.6}, "structure": {"cell": {"a": 4.574, "c": 4.238}, "sites": [["Ni", "6g", 0.329, 0, 0], ["N", "2c", "1/3", "2/3", 0.25]], "relaxed_in": "r²SCAN", "starting_structure": "a calculated one from the Materials Project"}, "ground_state": {"method": "r²SCAN", "program": "dft", "energy_above_hull_meV_per_atom": 31, "magnetic_order": "none"}, "notes_on_the_results": {"notes": ["Its heat of solution on Ni is −0.88 eV, counted from fcc Al (space group Fm-3m), so dissolving it gives off heat. By these energies the host lies above a mixture of other phases, and so can't grow in equilibrium. The conditions that those would set stand in for its growth, with a chemical potential, counted from the element at 0 K, of 0.00 eV for Ni. Those conditions are richer in its gas than 1 bar at 1000 K, so that limit isn't kept here. The heat would be 1.53 eV on N. At saturation the heat on Ni is 2.38 eV, with chemical potentials, counted from the elements at 0 K, of −3.26 eV for Al and 0.00 eV for Ni, in equilibrium with elemental Ni and solid AlN from the Materials Project. The higher the heat at saturation, the less dissolves. The host lies 27 meV per atom above its competing phases of other formulas, and is taken as level with them for the chemical potentials, which is a convention: setting them by the host and some of those phases could move a heat by many times that much.", "With the Al on Ni, relaxing moves the nearest atoms: 2 N by 0.04 Å outwards. The Al ends 0.17 Å off the site, and as nearest neighbours has 2 N at 1.99 Å. By the cell's stress and the host's bulk modulus, each atom of Al would swell the crystal by 2.6 Å³, or 28% of a mean atom's volume. This state has no moments, and no run started with one on the solute.", "On N the Al would change the volume by +10.5 Å³, ends 0.70 Å off the site, and has 6 Ni at 2.14 to 2.35 Å.", "No site between the atoms was calculated. Each cell was relaxed again after the Al had been pushed 0.3 Å off its place, so that no symmetry could hold it. That lowered the cell's energy by 0.24 eV for the lone Al on N, and the results above are for that form. A lower form may still have been missed. Zero-point motion and the entropy of vibrations are left out."]}, "run_times": {"this_property": ["Choice of a supercell: 2 s on 16 vCPUs (Intel Xeon).", "r²SCAN single point (8 atoms, 2,112 k-points): 45 s on 16 vCPUs (AMD EPYC).", "r²SCAN single point, 8 runs: from 31 s (8 atoms, 2,112 k-points) to 12 min (96 atoms, 176 k-points) on 16 vCPUs (AMD EPYC), summing to 40 min.", "r²SCAN relaxation in a fixed cell, 7 runs (96 atoms, 3×3×3 k-mesh): from 1.8 min (6 steps) to 5.3 min (7 steps) on 16 vCPUs (AMD EPYC), summing to 24 min.", "Together these used 17 vCPU-hours.", "Its runs, timed or not, include those on the perfect crystal, but not any shared ones behind its elements' energies and its competing phases."]}}